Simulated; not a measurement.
{"formula": "Ti3Co2Ag", "space_group": "P4/mmm", "property": "optical response and colour of a metal", "method": {"name": "r²SCAN", "program": "dft", "known_error": "In our tests on 21 metals, its reflectance near 633 nm missed the measured one by 4 percentage points in the median, but by 19 to 28 in copper, TiN and AuAl₂, and in an earlier test by 38 in VN."}, "notes": ["The spectrum is that of independent particles, without local fields or spin–orbit coupling. The free electrons' damping isn't calculated, but taken as 0.1 eV. The transitions between bands are smeared by 0.1 eV, and their lifetimes, which would smooth peaks and dips, are left out.", "A reflectance is a flat surface's at normal incidence, and the colour is that of its mirror reflection in daylight. They and ε are means over polarisations. The film is free-standing and has that mean ε, and the sunlight is AM1.5G. The sphere is far smaller than the wavelength, and a value for a range is a mean over photon energy. The dip is the lowest clear local minimum from 390 to 750 nm, and its place is only rough.", "These are the figures of the magnetic order that is given, and can change much with that order. The plasma energy and colour can be far off if the moments are false.", "The lowest plasmon is taken as the first energy at which ε₁ rises through zero with an ε₂ under 2, or under 5 if that zero is sharp. The strongest peak of energy loss can lie far higher. Over 8 eV ε₁ often grazes zero, so the plasmon can be many eV wide, and another zero could have counted. Its energy hasn't been tested against measurement.", "The remaining notes are on the crystal's structure and ground state.", "r²SCAN puts the magnetic metals Cr, Fe and Co too low in energy beside many of their compounds, so one that has been made can seem unstable, most of all where that element is among its competing phases.", "r²SCAN can give a metal moments that are too large, or that the real one lacks, and can choose the wrong order."], "values": {"unscreened_plasma_energy_of_free_electrons_eV": 3.8, "least_unscreened_plasma_energy_over_polarisations_eV": 2.95, "polarisation_of_plasmon_and_onset": "across c", "lowest_plasmon_eV": 13.77, "interband_onset_eV": null, "reflectance_percent": {"450 nm": 51, "550 nm": 43, "633 nm": 48, "650 nm": 49}, "permittivity_at_633_nm": {"ε1": 2.6, "ε2": 16}, "dip_in_reflectance": {"wavelength_nm": 540, "reflectance_percent": 43}, "interband_ε2": {"0.5 eV": 74, "0.75 eV": 50, "1 eV": 24, "1.25 eV": 23, "1.5 eV": 20, "2 eV": 15, "3 eV": 23, "5 eV": 9.7}, "colour_CIELAB": {"L*": 73, "a*": 5, "b*": -6, "C*": 8}, "sunlight_absorbed_by_an_opaque_piece_percent": 45, "daylight_through_a_10_nm_film_percent": 29, "width_of_hyperbolic_range_eV": 0.0, "absorption_of_a_small_sphere_in_water_um2_per_um3": {"400 to 700 nm": 11, "700 to 1350 nm": 6.3}, "mean_interband_ε2_from_800_to_2500_nm": 36}, "structure": {"cell": {"a": 2.93, "c": 10.211}, "sites": [["Ti", "1a", 0, 0, 0], ["Ti", "2g", 0, 0, 0.2988], ["Co", "2h", 0.5, 0.5, 0.1455], ["Ag", "1d", 0.5, 0.5, 0.5]], "relaxed_in": "r²SCAN", "starting_structure": "a guess, made by putting other elements into a known structure and scaling its cell"}, "ground_state": {"method": "r²SCAN", "program": "dft", "energy_above_hull_meV_per_atom": 72, "magnetic_order": "ferromagnetic"}, "notes_on_the_results": {"notes": ["The free electrons' plasma energy is 3.80 eV (4.2 across c and 2.9 along c). The plasmon is given for light polarised across c, where the crystal conducts best. That polarisation's ε₁ first rises through zero at 1.47 eV, but with an ε₂ of 17 that is too damped to count as a plasmon. The lowest zero that is sharp, or has little loss, is the plasmon at 13.77 eV.", "Up to 8 eV, the mean ε₂ of the transitions between bands has a local peak of 23 at 3.0 eV. For light polarised across c, the ε₂ of the transitions between bands is already over 1 at 0.3 eV, the lowest energy that is looked at, so no onset is given. A clear window, in which it stays under 1 just above the plasmon, is looked for only where the plasmon lies under 5 eV.", "At 633 nm, depending on the polarisation, it reflects 46% across c and 50% along c, a contrast of 4 points.", "The absorption of a small sphere of it in water has no strong, clear peak between 0.5 and 5 eV, but rises to 56 μm² per μm³ by 5 eV. The sphere's plasmon needs ε₁ near −3.5 and a small ε₂.", "From 0.97 eV to 1.47 eV, ε₁ is negative for one polarisation and positive for another, and that is the widest of several such stretches. But to count as hyperbolic it has to be larger in size than ε₂ in both, and no such range is 0.05 eV wide. Within that stretch it comes nearest at 1.08 eV, where ε is −12 + 23i across c and 6.9 + 31i along c."]}, "run_times": {"this_property": ["r²SCAN single point with independent-particle optics (6 atoms, 1,152 k-points, 100 bands, k·p interpolation between the k-points, spin-polarised): 3.0 min on 4 vCPUs (AMD EPYC)."]}}